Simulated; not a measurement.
{"formula": "B4C", "space_group": "R-3m", "property": "the electronic and static permittivities, Born charges and optical vibrations at Γ", "method": {"name": "the dielectric response, starting from the crystal as relaxed in B3LYP", "program": "our DFT code", "run_in": "B3LYP", "by_quantity": ["birefringence: B3LYP, of the electrons alone, at long wavelengths; in size", "refractive index: B3LYP, of the electrons alone, at long wavelengths"], "in_general": "Perturbation theory gives the electronic permittivity and, except in most magnets, the Born charges. Where it can't take the ground state's functional, another stands in. Harmonic vibrations give the ions' part. Against measurements, r²SCAN's electronic permittivity was typically 5% off (HSE06's 2%), at worst 31% high or 66% low, and the top frequency 3%. Across 120 crystals, r²SCAN's static permittivity was typically 4% off below 20, and 21% above. Our DFT code gives the electrons' response and force constants. A repeat uses VASP. Our own scripts take slopes where runs give only forces or Berry phases, impose symmetry and sum rules, find the modes, and apply Gonze and Lee's formulas.", "caveats": ["Our DFT code calculated the response to a field and the vibrations at Γ by perturbation theory in B3LYP, for the relaxed crystal. The force constants come from a coarser k-mesh than usual, and are corrected by the change that r²SCAN shows between the two. The field's k-mesh was a little too coarse. So the response is corrected by two thirds of the change that r²SCAN shows from that mesh to a converged one, since HSE06's electronic permittivity changed by about that share in our tests.", "This is the ideal B₁₂(CCC) structure that was first published. Real boron carbide has mostly B₁₁C icosahedra and C–B–C chains, and a model of that is calculated apart."]}, "structure": {"cell": {"a": 5.643, "c": 12.087}, "sites": [["B", "18h", 0.1079, 0.8921, 0.3862], ["B", "18h", 0.1665, 0.8335, 0.1403], ["C", "3a", 0, 0, 0], ["C", "6c", 0, 0, 0.1092]], "relaxed_in": "B3LYP", "starting_structure": "a calculated one from the Materials Project"}, "values": {"electronic_permittivity": 7.1, "static_permittivity": 8.1, "refractive_index": 2.665, "birefringence": 0.261, "lowest_optical_vibration_at_Γ_in_cm⁻¹": 451, "highest_vibration_at_Γ_without_the_longitudinal_shift_in_cm⁻¹": 1712, "highest_vibration_at_Γ_with_the_longitudinal_shift_in_cm⁻¹": 1780}, "notes_on_the_results": {"notes": ["Our DFT code calculated the response to a field and the vibrations at Γ by perturbation theory in B3LYP, for the relaxed crystal. The force constants come from a coarser k-mesh than usual, and are corrected by the change that r²SCAN shows between the two. The field's k-mesh was a little too coarse. So the response is corrected by two thirds of the change that r²SCAN shows from that mesh to a converged one, since HSE06's electronic permittivity changed by about that share in our tests. Uncorrected, its mean is 6.92.", "Electronic permittivity ε∞, with the ions held: 6.63 in the plane of a and b and 8.04 along c, with a mean of 7.10. Well below the gap and above the vibrations, the mean gives a refractive index of 2.665, and the birefringence is 0.261, with the higher index for a field along c.", "Born charges in e, as means over directions: B1 −0.07 (principal values −0.26, −0.20 and +0.25), B2 +0.32 (principal values −0.32, −0.05 and +1.34), C1 +2.95 (principal values +1.18, +1.18 and +6.47), C2 −2.22 (principal values −3.00, −1.83 and −1.83).", "Static permittivity, with the ions free and the cell held: 7.25 in the plane of a and b and 9.73 along c, with a mean of 8.07. Of the 0.97 that the ions add to the mean, 0.27 comes from the vibration at 836 cm⁻¹ (kinetic energy 95% B), 0.21 from that at 1712 cm⁻¹ (97% C) and 0.17 from that at 979 cm⁻¹ (91% B). The lowest vibration that adds 0.1 or more is at 806 cm⁻¹ (67% B and 33% C), and adds 0.15. The polar vibrations' mean frequency, weighted by what each adds and taken over inverse squares, is 836 cm⁻¹.", "Optical vibrations at Γ, without the longitudinal shift, run from 451 to 1712 cm⁻¹, and number 42. The lowest one's kinetic energy is 71% C and 29% B, and the highest one's 97% C. With the field that a long polar wave brings, the highest frequency in any direction is 1780 cm⁻¹."]}, "run_times": {"this_calculation": ["Our DFT code, B3LYP DFPT Γ-point phonons with their ground state (15 atoms, 98 k-points): 40 min on 16 vCPUs (Intel Xeon).", "Our DFT code, r²SCAN DFPT Γ-point phonons with their ground state, 2 runs (15 atoms): 53 s (175 k-points) and 83 s (98 k-points) on 16 vCPUs (Intel Xeon).", "Our DFT code, B3LYP single point (15 atoms, 50 k-points): 7 s on 16 vCPUs (Intel Xeon).", "Our DFT code, B3LYP DFPT permittivity and Born charges with their ground state (15 atoms, 50 k-points): 1.9 min on 16 vCPUs (Intel Xeon).", "Our DFT code, r²SCAN DFPT permittivity and Born charges with their ground state (15 atoms, 50 k-points): 28 s on 4 vCPUs (Intel Xeon).", "Our DFT code, r²SCAN DFPT permittivity and Born charges with their ground state (15 atoms, 175 k-points, 288-point k-mesh for the field's response in a reduced basis): 37 s on 16 vCPUs (AMD EPYC).", "Together these used 12 vCPU-hours."]}}